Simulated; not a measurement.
{"formula": "Pr2Tl", "space_group": "Pmmn", "property": "Bader charges", "method": {"name": "r²SCAN, with Bader's analysis of the density", "program": "our DFT code", "known_error": "In our tests on ten compounds of lanthanides with 4f in the core, our DFT code's charge on the lanthanide was 0.03 to 0.08 e higher than VASP's, and no other element's differed by more."}, "notes": ["Sites are numbered by element in the order of the structure's list, and are given only where an element's atoms differ by 0.05 e or more.", "A Bader charge is not an oxidation state: in a salt it's usually smaller, and in an alloy it also counts how the atoms share the space.", "Our own script averages the atoms' charges, and gives any maximum of the density on a bond between two like atoms of a non-metal or metalloid to those atoms.", "Electrons between the atoms, as in an electride, count as an atom's unless the density has a maximum there.", "The values leave out spin–orbit coupling.", "The remaining notes are on the crystal's structure and ground state.", "Pr is calculated as trivalent, with its 4f electrons held in the core, so their moment and levels are left out. Its PAW file is pslibrary's, regenerated with an added f projector that was set by agreement with VASP.", "The ground state's values with spin–orbit coupling are our DFT code's without it, plus the changes that VASP finds in r²SCAN, since our DFT code can't add it with our PAW files that hold 4f electrons in the core.", "r²SCAN can give a metal moments that are too large, or that the real one lacks, and can choose the wrong order."], "structure": {"origin_choice": 2, "cell": {"a": 5.666, "b": 6.994, "c": 9.656}, "sites": [["Pr", "2a", 0.25, 0.25, 0.0733], ["Pr", "2b", 0.25, 0.75, 0.4009], ["Pr", "4e", 0.25, 0.5176, 0.736], ["Tl", "2a", 0.25, 0.25, 0.4157], ["Tl", "2b", 0.25, 0.75, 0.0739]], "relaxed_in": "r²SCAN", "starting_structure": "a calculated one from the Materials Project"}, "values": {"mean_charges_e": {"Pr": 0.94, "Tl": -1.87}, "charges_of_unlike_sites_e": {"Pr1": 1.14, "Pr2": 1.04, "Pr3": 0.78}, "mean_basin_volumes_Å3": {"Pr": 27.2, "Tl": 41.4}}, "ground_state": {"method": "r²SCAN", "program": "our DFT code", "energy_above_hull_meV_per_atom": 0, "magnetic_order_without_4f_moments": "ferromagnetic"}, "notes_on_the_results": {"notes": ["The remaining notes are on the crystal's structure and ground state.", "The crystal's relaxation began in space group P6_3/mmc with 6 atoms in the primitive cell, and didn't keep that symmetry."]}, "run_times": {"this_property": ["Our DFT code, r²SCAN single point with Bader charges (24 atoms, 252 k-points, spin-polarised): 4.1 min on 16 vCPUs (AMD EPYC)."]}}